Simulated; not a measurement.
{"formula": "SrSiAs2", "space_group": "I-42d", "property": "band gap under pressure", "method": {"name": "r²SCAN+rVV10, from cells of slightly less and more volume with the shape and atoms relaxed, at 0 K", "program": "dft", "known_error": "In our tests of r²SCAN on nine mostly stiff crystals without moments, the gap's dE/d ln V was on average 1.0 eV from the measured one and its dE/dP 7 meV per GPa, though a soft crystal's error per GPa can be many times that."}, "caution": "The crystal's structure or ground state is in some doubt; see the notes after the results.", "structure": {"cell": {"a": 7.091, "c": 7.968}, "sites": [["Sr", "4a", 0, 0, 0], ["Si", "4b", 0, 0, 0.5], ["As", "8d", 0.3356, 0.25, 0.125]], "relaxed_in": "r²SCAN+rVV10", "starting_structure": "a calculated one from the Alexandria database"}, "values": {"gap_slope_with_pressure_meV_per_GPa": -45.0, "gap_slope_with_log_volume_eV": 2.09, "least_direct_gap_slope_with_log_volume_eV": 6.02, "hydrostatic_bulk_modulus_GPa": 46.6}, "ground_state": {"method": "r²SCAN+rVV10", "program": "dft", "energy_above_hull_meV_per_atom": 26, "band_gap_eV": 1.09, "magnetic_order": "none"}, "notes_on_the_results": {"notes": ["With 2% less and more volume (steps of 0.02 in ln V), and the shape and atoms relaxed, the pressure changes by +0.97 and −0.89 GPa, which is a bulk modulus of 46.6 GPa. Each 1% of volume changes a by 0.12% and c by 0.75%.", "The r²SCAN+rVV10 gap changes by −44 meV when squeezed and by +40 meV when stretched, so dE/d ln V is 2.09 eV and dE/dP is −45.0 meV per GPa.", "The least direct gap changes by −123 meV when squeezed and by +118 meV when stretched, so its dE/d ln V is 6.02 eV and its dE/dP is −129.2 meV per GPa.", "The remaining notes are on the crystal's structure and ground state.", "At its size, the gap in r²SCAN+rVV10 is typically 20 to 40% too narrow, by our tests, and can be under half the real one."]}, "run_times": {"this_property": ["r²SCAN+rVV10 relaxation in a fixed cell, 5 runs (8 atoms, 192 k-points): from 6 s (1 step) to 11 s (3 steps) on 16 vCPUs (AMD EPYC), summing to 40 s.", "r²SCAN+rVV10 single point with band energies, 3 runs (8 atoms, 75 k-points, bands at 39 k-points): 10 to 12 s each on 4 vCPUs (AMD EPYC), summing to 34 s.", "Together these used 13 vCPU-minutes."]}}